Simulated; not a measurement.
{"what": "The passage of one Pb atom through monolayer 1T-PtS₂ with no defect.", "series": ["Metals through monolayer 1T-PtS₂ with no defect (the metal changes)", "Pb through openings in monolayer 1T-PtS₂ (the opening changes)", "Pb through sheets with no defect (the sheet changes)"], "method": "Plane-wave PAW DFT in our DFT code, with a smooth cutoff about 570 eV, Gaussian smearing of 0.01 eV, a dipole correction and a search for lower electronic states at each minimum and top. Structures, and every value that names no other method, are from r²SCAN+rVV10 on Γ alone, at its own lattice constant. The values of HSE06+rVV10, rev-vdW-DF2, RPBE are single points at those structures, and not their own minima or saddles. HSE06's rVV10 has our DFT code's own fitted damping. RPBE has no dispersion. Each value under energies includes the change that r²SCAN+rVV10 gave on a Γ-centred 3×3 k-mesh. The periodic cell is neutral, with one guest, and the sheet free-standing, with no substrate, metal film or field. Energies are static, with no zero-point or thermal terms, and with collinear spin and no spin–orbit coupling.", "search": "The learned potential PET-MAD-S 1.6 proposed the structures: it dropped the atom on up to ten spots of each face (or of one, where they're alike) and put it at 16 random places in the sheet, all within 2.4 Å of the cell's middle, and relaxed 6 ways through, of which 3 had their minima relaxed in DFT. The minima and tops given here were then relaxed in r²SCAN+rVV10, with every atom free and the cell fixed, the tops by a climbing elastic band. The atom was also dropped on any of the usual sites that those lacked in r²SCAN+rVV10 itself. The path is the lowest over all those hops, which may be joined through copies by symmetry. Hops that looked far lower than the highest weren't climbed. No path was tried on which the atom stays behind in place of one of the sheet's, so a lower route may exist.", "lab_check": "The barriers are unchecked, as we found no measured one for a metal's passage through a known opening. Against related measurements, mostly on supported sheets or bulk crystals, r²SCAN+rVV10 missed two of our marks. Taking a top under the free atom's energy plus 0.3 eV as passable, it gave 4 of 5 reported outcomes (3 of them inferred with DFT's help), but not the only one that was blocked, Au at bilayer silica. For K on graphene it gave a binding 46% (0.46 eV) stronger, and a height just over 7% lower, than those on graphite, against marks of 25% and 7%. It met our marks on 6 bond lengths in graphene's holes (1.2% off on average; 4 are EXAFS fits of N-doped carbon powders) and on adatoms' sites and magnetism (5 of 6 right, but not Co's site).", "known_errors": "The search can miss a lower path or minimum. A second one, with other random starts and twice the effort, moved 5 of 58 random cases' barriers by over 0.1 eV: one down by 0.4 eV (53%), and four up by 8 to 14%. Another learned potential led DFT to a barrier over 0.1 eV lower in 2 of 27 (by 4 to 5%), and to such a deeper minimum in 1 of 28 (by 7% of its binding). Cells about twice as large moved 10 barriers by 0.05 eV on average (1.5% of their mean, but 45% of the smallest), and their binding energies by up to 7%, though the cases that depend most on the k-mesh weren't among them. In 4 cases VASP, on the same structures, differed by up to 0.02 eV in the barrier (at most 8%) and up to 0.13 eV in the binding energy (29% of that one).", "definitions": "A minimum counts if the guest has pulled none of the sheet's atoms from its place, or else only where no other was found. A landing is the lowest such one that an atom dropped from that side relaxed into, which can lie within the sheet, or at which the proposed paths stopped at over 1.8 Å from the middle on that side, if the way from there has the same top. A barrier is the path's top over that landing, so it leaves out the energy to get away again afterwards. The binding energy is the free atom's and the empty sheet's, less that of the deepest minimum that counts, which needn't lie on the path. A height is over the sheet's middle plane, as that lies about the atom. The solid metal is fcc Pb.", "doubts": ["Some of these results are doubtful; see the notes after them."], "empty_sheet": {"cell": "Pt16S32", "unstrained_lattice_constant_A": 3.524, "faces_are_alike": true, "widest_straight_channel_radius_to_the_nuclei_A": 1.16, "cell_moment_muB": {"r²SCAN+rVV10": 0.0, "HSE06+rVV10": 0.0, "rev-vdW-DF2": 0.0, "RPBE": 0.0}, "highest_filled_and_lowest_empty_level_from_the_upper_vacuum_eV": {"r²SCAN+rVV10": [-6.82, -4.58], "HSE06+rVV10": [-7.11, -4.36]}}, "free_atom_moment_muB": {"r²SCAN+rVV10": 2.0, "HSE06+rVV10": 2.0, "rev-vdW-DF2": 2.0, "RPBE": 2.0}, "energies": {"barrier_from_above_eV": {"r²SCAN+rVV10": 3.63, "HSE06+rVV10": 3.65, "rev-vdW-DF2": 3.44, "RPBE": 3.53}, "binding_energy_eV": {"r²SCAN+rVV10": 1.62, "HSE06+rVV10": 1.55, "rev-vdW-DF2": 1.73, "RPBE": 1.05}, "top_over_the_free_atom_eV": {"r²SCAN+rVV10": 2.01, "HSE06+rVV10": 2.1, "rev-vdW-DF2": 1.71, "RPBE": 2.48}, "deepest_minimum_over_the_solid_metal_eV": {"r²SCAN+rVV10": 1.48}, "top_over_the_solid_metal_eV": {"r²SCAN+rVV10": 5.11}}, "agreement": {"barrier_from_above": "The 4 functionals span 0.21 eV (6% of r²SCAN+rVV10's value), and agree on the sign.", "binding_energy": "The 4 functionals span 0.68 eV (42% of r²SCAN+rVV10's value), and agree on the sign.", "top_over_the_free_atom": "The 4 functionals span 0.77 eV (38% of r²SCAN+rVV10's value), and agree on the sign."}, "rates": {"about": "log₁₀ of the passages a second of an atom at the upper landing, by Arrhenius's law with an assumed, and not calculated, attempt frequency of 10¹³ per second. It leaves out getting away on the far side, and the atom's leaving by easier ways.", "at_100_C": {"r²SCAN+rVV10": -36.0, "HSE06+rVV10": -36.3, "rev-vdW-DF2": -33.5, "RPBE": -34.7, "spread_in_decades": 2.8}, "at_400_C": {"r²SCAN+rVV10": -14.2, "HSE06+rVV10": -14.3, "rev-vdW-DF2": -12.8, "RPBE": -13.4, "spread_in_decades": 1.6}}, "landing_from_above": {"height_A": 3.19, "nearest_neighbours_A": {"S": [2.74, 2.74, 2.74]}, "guest_hirshfeld_moment_muB": 0.0, "guest_bader_charge_e": 0.9, "largest_move_of_a_sheet_atom_A": 0.12, "cell_moment_muB": {"r²SCAN+rVV10": 0.0, "HSE06+rVV10": 0.0, "rev-vdW-DF2": 0.0, "RPBE": 0.0}, "about_the_moments": "On the finer k-mesh r²SCAN+rVV10 gives the cell 0.44 μB, so these moments, and the splitting of any levels, come partly from the coarser one.", "highest_filled_and_lowest_empty_level_from_the_upper_vacuum_eV": {"r²SCAN+rVV10": [-4.74, -4.18], "HSE06+rVV10": [-4.84, -4.04]}}, "top_of_the_path": {"height_A": -1.37, "nearest_neighbours_A": {"S": [2.43], "Pt": [2.64, 2.69]}, "guest_hirshfeld_moment_muB": 0.0, "guest_bader_charge_e": 0.96, "sheet_bonds_opened": ["Pt–S from 2.39 to 3.49 Å", "Pt–S from 2.39 to 4.06 Å", "Pt–S from 2.39 to 3.88 Å", "Pt–S from 2.39 to 4.39 Å"], "largest_move_of_a_sheet_atom_A": 2.11, "cell_moment_muB": {"r²SCAN+rVV10": 0.0, "HSE06+rVV10": 0.0, "rev-vdW-DF2": 0.0, "RPBE": 0.0}, "highest_filled_and_lowest_empty_level_from_the_upper_vacuum_eV": {"r²SCAN+rVV10": [-5.91, -5.61], "HSE06+rVV10": [-6.29, -5.59]}, "energy_of_bending_the_sheet_alone_eV": 7.14}, "path": {"about": "From above to below, in r²SCAN+rVV10, without the finer mesh. Energies count from the landing from above, and the images' include the smearing's entropy.", "steps": [{"minimum_eV": 0.0, "height_A": 3.19, "nearest_neighbours_A": {"S": [2.74, 2.74, 2.74]}}, {"hop": "not climbed, as it looked far lower than the highest"}, {"minimum_eV": 0.27, "height_A": 3.15, "nearest_neighbours_A": {"S": [2.76, 2.76, 2.76], "Pt": [3.17]}}, {"hop": "climbed", "top_eV": 3.87, "images_height_A": [3.15, 3.01, 1.01, 0.22, -0.31, -1.37, -2.39, -2.88, -3.19], "images_eV": [0.27, 0.39, 1.01, 1.52, 3.76, 3.87, 1.49, 0.27, 0.0], "images_cell_moment_muB": [2.0, 0.0, 0.0, 0.0, 0.0, 0.0, 0.0, 0.0, 0.0]}, {"minimum_eV": 0.0, "height_A": -3.19, "nearest_neighbours_A": {"S": [2.74, 2.74, 2.74]}}], "higher_paths_tops_eV": [4.56]}, "structures": {"about": "Cartesian positions in Å, from r²SCAN+rVV10, of the guest and of 24 of the sheet's atoms about its way.", "cell": [[14.094, 0.0, 0.0], [-7.047, 12.206, 0.0], [0.0, 0.0, 16.0]], "empty": ["Pt -0.88 1.53 0.00", "S 0.88 0.51 1.25", "S -0.88 -0.51 -1.25", "Pt -2.64 4.58 0.00", "S -0.88 3.56 1.25", "S -2.64 2.54 -1.25", "Pt 0.88 -1.53 0.00", "S 2.64 -2.54 1.25", "S 0.88 -3.56 -1.25", "Pt 2.64 1.53 0.00", "S 4.40 0.51 1.25", "S 2.64 -0.51 -1.25", "Pt 0.88 4.58 0.00", "S 2.64 3.56 1.25", "S 0.88 2.54 -1.25", "S -4.40 -2.54 1.25", "Pt -4.40 1.53 0.00", "S -2.64 0.51 1.25", "S -4.40 -0.51 -1.25", "S -4.40 3.56 1.25", "Pt -0.88 -4.58 0.00", "Pt -2.64 -1.53 0.00", "S -0.88 -2.54 1.25", "S -2.64 -3.56 -1.25"], "landing_from_above": ["Pb -0.88 -0.51 3.21", "Pt -0.88 1.53 0.01", "S 0.83 0.48 1.31", "S -0.88 -0.51 -1.24", "Pt -2.65 4.58 0.00", "S -0.88 3.57 1.26", "S -2.63 2.54 -1.24", "Pt 0.89 -1.53 0.01", "S 2.65 -2.55 1.26", "S 0.88 -3.54 -1.24", "Pt 2.67 1.54 -0.03", "S 4.41 0.52 1.23", "S 2.63 -0.52 -1.24", "Pt 0.88 4.58 0.00", "S 2.66 3.56 1.23", "S 0.87 2.54 -1.24", "S -4.41 -2.55 1.26", "Pt -4.43 1.54 -0.03", "S -2.59 0.48 1.31", "S -4.39 -0.52 -1.24", "S -4.42 3.56 1.23", "Pt -0.88 -4.61 -0.03", "Pt -2.65 -1.53 0.01", "S -0.88 -2.48 1.31", "S -2.64 -3.54 -1.24"], "top_of_the_path": ["Pb -1.44 -0.11 -1.70", "Pt -0.89 2.44 -1.32", "S 0.87 0.39 0.89", "S 0.54 -1.11 -2.68", "Pt -2.74 4.61 0.06", "S -0.93 3.29 0.82", "S -3.14 2.74 -1.37", "Pt 1.01 -1.61 -0.34", "S 2.50 -2.49 1.32", "S 0.93 -3.78 -1.27", "Pt 2.67 1.51 -0.11", "S 4.29 0.52 1.36", "S 2.89 -0.54 -1.31", "Pt 0.89 4.58 -0.09", "S 2.57 3.51 1.20", "S 1.33 2.72 -1.62", "S -4.48 -2.62 1.46", "Pt -4.48 1.53 0.16", "S -2.79 0.45 1.41", "S -4.56 -0.51 -1.06", "S -4.44 3.58 1.39", "Pt -0.90 -4.56 0.05", "Pt -2.77 -1.53 0.16", "S -0.80 -2.42 1.08", "S -2.71 -3.54 -1.15"]}, "notes_on_the_results": {"doubts": ["The finer k-mesh moved r²SCAN+rVV10's binding energy from 2.07 to 1.62 eV, so it probably depends on the cell's size too. On that mesh the guest leaves a band partly filled, which at this coverage costs an energy that a lone atom wouldn't pay."]}, "run_times": ["relaxation with r²SCAN+rVV10 in our DFT code (3 atoms): 8 s on 8 vCPUs (AMD EPYC).", "starting structures, relaxed by the learned potential PET-MAD-S 1.6 (48 atoms): 29 s on 4 vCPUs (AMD EPYC).", "r²SCAN+rVV10 relaxations in our DFT code, with searches for lower electronic states, 9 runs (48 to 49 atoms): 41 to 1,247 s each on 16 vCPUs (AMD EPYC, Intel Xeon).", "a search for resting places and paths, by the learned potential PET-MAD-S 1.6 (49 atoms): 799 s on 8 vCPUs (AMD EPYC).", "r²SCAN+rVV10 climbing elastic band in our DFT code, with a search for lower electronic states at its top, 3 runs (49 atoms): 1,826 to 3,423 s each on 16 vCPUs (AMD EPYC, Intel Xeon).", "single points in our DFT code, with searches for lower electronic states, by r²SCAN+rVV10, rev-vdW-DF2, RPBE, 4 runs (1 to 49 atoms): 194 to 1,335 s each on 16 vCPUs (AMD EPYC, AMD EPYC 9755).", "HSE06+rVV10 single point in our DFT code, started from r²SCAN+rVV10's, with searches for lower electronic states, 4 runs (1 to 49 atoms): 26 to 68 s each on one H100.", "single points in our DFT code, with searches for lower electronic states, by r²SCAN+rVV10 (48 atoms): 231 s on 16 vCPUs (AMD EPYC).", "r²SCAN+rVV10 relaxation of the solid metal in our DFT code (1 atoms): 24 s on 8 vCPUs (AMD EPYC 9755)."]}